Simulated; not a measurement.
{"formula": "ZrTiMoO6", "space_group": "Pc", "property": "orbital make-up of the electronic states", "method": {"name": "r²SCAN+U (U = 1.4 eV on Ti and 2.7 eV on Mo), with Löwdin's projections of the states", "program": "our DFT code", "known_error": "In our tests on eleven compounds of Cr to Ni, VASP's U, which acts on other orbitals than our DFT code's, gave the d states 1 to 9 points more of the valence edge, in one made the lowest empty state another band's, and moved the d states' centre up by up to 0.4 eV and the anion's p down by up to 0.6 in the five where those were compared, while another choice of orbitals often changes a share by 10 to 60% of itself."}, "notes": ["Our DFT code projects the states on free atoms' orbitals, made orthogonal by Löwdin's method, and our own script averages over energy, so counts and shares are approximate.", "A shell's centre is the mean energy of the middle 80% of its filled states, over all its element's atoms, and its marks are the means around their 10% and 90% points. Its count includes its share of the bonds, so a formally empty shell has one too.", "What a shell has below the lowest energy that is counted, as in the 2s bands of N, O and F, is left out, so its count can be short.", "Energies are from the valence-band top, and states are counted down to −12 eV. A shell may have gaps between its marks, so its centre is a mean and needn't be a level. Weight in a distant band can pull a mark far out, and the centre too.", "The U lowers the filled states of the shell that it acts on and raises the empty ones, so these figures depend on its size.", "The shares of the highest filled and the lowest empty state are means over any states that are degenerate with them. Those within 0.3 eV can differ, since a flatter band nearby can outweigh that state.", "The rest of the states lies in shells that aren't named, such as most elements' outer s, or in no orbital, as between the atoms. Most metals' empty p shells aren't projected on, so their neighbours' counts and shares take in part of that weight.", "The remaining notes are on the crystal's structure and ground state.", "The gap in r²SCAN+U may be too narrow, but a U on Mo or W can also open a gap in a crystal that is really a metal.", "r²SCAN+U can choose the wrong magnetic order, or give one to a crystal that really has none.", "With a U, an order of the d orbitals can distort a crystal far more than it really does."], "caution": "The crystal's structure or ground state is in some doubt; see the notes after the results.", "structure": {"cell": {"a": 4.721, "b": 4.727, "c": 10.459, "beta": 116.15}, "sites": [["Zr", "2a", 0, 0.2488, 0], ["Ti", "2a", 0.3245, 0.2521, 0.3345], ["Mo", "2a", 0.6658, 0.2478, 0.6679], ["O", "2a", 0.0399, 0.0386, 0.8341], ["O", "2a", 0.3046, 0.4444, 0.4929], ["O", "2a", 0.3718, 0.0534, 0.1754], ["O", "2a", 0.6278, 0.4473, 0.8291], ["O", "2a", 0.6852, 0.069, 0.4979], ["O", "2a", 0.979, 0.447, 0.1764]], "relaxed_in": "r²SCAN+U (U = 1.4 eV on Ti and 2.7 eV on Mo)", "starting_structure": "a calculated one from the Alexandria database"}, "values": {"filled_shells": {"Zr 4d": {"electrons_per_atom": 1.7, "centre_eV": -4.65, "lower_mark_eV": -6.1, "upper_mark_eV": -2.5}, "Ti 3d": {"electrons_per_atom": 1.8, "centre_eV": -4.54, "lower_mark_eV": -5.9, "upper_mark_eV": -2.3}, "Mo 4d": {"electrons_per_atom": 3.7, "centre_eV": -3.8, "lower_mark_eV": -6.2, "upper_mark_eV": -0.3}, "O 2p": {"electrons_per_atom": 4.9, "centre_eV": -3.75, "lower_mark_eV": -5.8, "upper_mark_eV": -2.0}}, "shares_within_0.3_eV_of_the_valence_band_top_percent": {"Mo 4d": 48, "O 2p": 42, "Ti 3d": 5, "Zr 4d": 3, "the rest": 2}, "shares_within_0.3_eV_of_the_conduction_band_bottom_percent": {"Mo 4d": 57, "Ti 3d": 20, "O 2p": 14, "Zr 4d": 7, "the rest": 2}, "shares_of_the_highest_filled_state_percent": {"O 2p": 47, "Mo 4d": 46, "Ti 3d": 4, "Zr 4d": 2, "the rest": 2}, "shares_of_the_lowest_empty_state_percent": {"Mo 4d": 55, "Ti 3d": 23, "Zr 4d": 11, "O 2p": 8, "the rest": 2}, "other_spins_edge_below_the_valence_band_top_eV": 1.16, "other_spins_edge_above_the_conduction_band_bottom_eV": 0.72, "top_and_bottom_have_opposite_spins": false}, "ground_state": {"method": "r²SCAN+U", "program": "our DFT code", "energy_above_hull_meV_per_atom": 61, "magnetic_order": "ferromagnetic", "kind_of_order_is_decided_in_this_method": false}, "notes_on_the_results": {"notes": ["The remaining notes are on the crystal's structure and ground state.", "The crystal's relaxation began in space group P4_2nm with 18 atoms in the primitive cell, and didn't keep that symmetry.", "The gap depends on the magnetic order: on the k-points of the final runs in r²SCAN+U, an order with opposed spins at +1.4 meV per Mo has a gap about 0.4 eV wider than the given order's.", "The electrons with a U may settle in several states, and this is the lowest that a search found in this cell."]}, "run_times": {"this_property": ["Our DFT code, r²SCAN+U single point with density of states (36 atoms, 54 k-points, 432-point k-mesh for the density of states, spin-polarised): 14 min on 16 vCPUs (AMD EPYC)."]}}